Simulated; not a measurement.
{"formula": "Ca3CuIn3Si2", "space_group": "P-62m", "property": "optical response and colour of a metal", "method": {"name": "r²SCAN", "program": "dft", "known_error": "In our tests on 21 metals, its reflectance near 633 nm missed the measured one by 4 percentage points in the median, but by 19 to 28 in copper, TiN and AuAl₂, and in an earlier test by 38 in VN."}, "notes": ["The spectrum is that of independent particles, without local fields or spin–orbit coupling. The free electrons' damping isn't calculated, but taken as 0.1 eV. The transitions between bands are smeared by 0.1 eV, and their lifetimes, which would smooth peaks and dips, are left out.", "A reflectance is a flat surface's at normal incidence, and the colour is that of its mirror reflection in daylight. They and ε are means over polarisations. The film is free-standing and has that mean ε, and the sunlight is AM1.5G. The sphere is far smaller than the wavelength, and a value for a range is a mean over photon energy. The dip is the lowest clear local minimum from 390 to 750 nm, and its place is only rough.", "The lowest plasmon is taken as the first energy at which ε₁ rises through zero with an ε₂ under 2, or under 5 if that zero is sharp. The strongest peak of energy loss can lie far higher. Over 8 eV ε₁ often grazes zero, so the plasmon can be many eV wide, and another zero could have counted. Its energy hasn't been tested against measurement."], "values": {"unscreened_plasma_energy_of_free_electrons_eV": 3.03, "least_unscreened_plasma_energy_over_polarisations_eV": 2.93, "polarisation_of_plasmon_and_onset": "none, as they are those of the mean ε", "lowest_plasmon_eV": 12.86, "interband_onset_eV": null, "reflectance_percent": {"450 nm": 55, "550 nm": 62, "633 nm": 58, "650 nm": 56}, "permittivity_at_633_nm": {"ε1": 6.8, "ε2": 30}, "dip_in_reflectance": {"wavelength_nm": 400, "reflectance_percent": 52}, "interband_ε2": {"0.5 eV": 9.0, "0.75 eV": 9.6, "1 eV": 28, "1.25 eV": 39, "1.5 eV": 33, "2 eV": 31, "3 eV": 14, "5 eV": 5.0}, "colour_CIELAB": {"L*": 82, "a*": -3, "b*": 5, "C*": 6}, "sunlight_absorbed_by_an_opaque_piece_percent": 43, "daylight_through_a_10_nm_film_percent": 16, "width_of_hyperbolic_range_eV": 0.0, "absorption_of_a_small_sphere_in_water_um2_per_um3": {"400 to 700 nm": 14, "700 to 1350 nm": 3.8}, "mean_interband_ε2_from_800_to_2500_nm": 25}, "structure": {"cell": {"a": 7.273, "c": 4.406}, "sites": [["Ca", "3f", 0.4159, 0, 0], ["Cu", "1a", 0, 0, 0], ["In", "3g", 0.7538, 0, 0.5], ["Si", "2d", "1/3", "2/3", 0.5]], "relaxed_in": "r²SCAN", "starting_structure": "a guess, made by putting other elements into a known structure and scaling its cell"}, "ground_state": {"method": "r²SCAN", "program": "dft", "energy_above_hull_meV_per_atom": 94, "magnetic_order": "none"}, "notes_on_the_results": {"notes": ["The free electrons' plasma energy is 3.03 eV (2.9 across c and 3.2 along c). The mean ε₁ first rises through zero at 0.51 eV, but with an ε₂ of 15 that is too damped to count as a plasmon. The lowest zero that is sharp, or has little loss, is the plasmon at 12.86 eV.", "Up to 8 eV, the mean ε₂ of the transitions between bands has local peaks of 42 at 1.2 eV and 32 at 2.0 eV. It is already over 1 at 0.3 eV, the lowest energy that is looked at, so no onset is given. A clear window, in which it stays under 1 just above the plasmon, is looked for only where the plasmon lies under 5 eV.", "At 633 nm, by axis, ε is 11 + 31i across c and −1.2 + 27i along c. Depending on the polarisation, it reflects 57% across c and 59% along c, a contrast of 2 points.", "The absorption of a small sphere of it in water has no strong, clear peak between 0.5 and 5 eV, but rises to 115 μm² per μm³ by 5 eV. The sphere's plasmon needs ε₁ near −3.5 and a small ε₂.", "From 2.81 eV to 4.43 eV, ε₁ is negative for one polarisation and positive for another, and that is the widest of several such stretches. But to count as hyperbolic it has to be larger in size than ε₂ in both, and no such range is 0.05 eV wide. Within that stretch it comes nearest at 3.32 eV, where ε is −9.9 + 14i across c and 5.1 + 7.4i along c."]}, "run_times": {"this_property": ["r²SCAN single point with independent-particle optics (9 atoms, 360 k-points, 122 bands, k·p interpolation between the k-points): 84 s on 4 vCPUs (AMD EPYC)."]}}